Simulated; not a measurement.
{"formula": "CuMnF6", "space_group": "R-3", "property": "phonon spectrum", "method": {"name": "harmonic phonons by finite displacements in r²SCAN+U", "program": "Our DFT code for the forces and phonopy 4.13 for the dynamical matrices, with our own scripts for the force constants, their interpolation and the sums", "known_error": "In our tests of r²SCAN, 11 of 136 crystals with a measured structure had an imaginary mode, and in 7 crystals whose lowest mode was at 20i to 73i cm⁻¹, VASP's lay within 9 cm⁻¹ of it. Those tests had phonopy's usual interpolation, and not this one, which hasn't been tested against measurement. It's least sure for the softest sound waves, which it can make too stiff or too soft, above all in layers, chains or molecules."}, "notes": ["The force constants are from frozen waves at 8 distinct wavevectors, on a superlattice that is at least 9 Å across.", "In its magnetic state the force constants repeat in a cell 2 times the primitive one, in which modes are counted.", "The LO–TO splitting is from Born charges and ε∞ found by perturbation theory in our DFT code with PBEsol+U, on the crystal as relaxed in PBEsol+U, with a U of 7 eV on Cu and 3.9 eV on Mn, so the longitudinal modes and the highest frequency are less sure than the rest.", "The modes are counted in a larger cell than the crystal's primitive one, and each wave holds several of the crystal's own. So Γ, the zone's boundary and a wave that doubles the cell are here the larger cell's, and no frequency counts as the crystal's value at one of those.", "A negative frequency is an imaginary one.", "Wavevectors q are in the reciprocal axes of the conventional cell.", "The remaining notes are on the crystal's structure and ground state.", "r²SCAN+U can choose the wrong magnetic order, or give one to a crystal that really has none."], "caution": "Some of these results are doubtful; see the notes after them.", "values": {"has_imaginary_modes": true, "most_imaginary_frequency_cm-1": -68, "most_imaginary_at": "q = (0, 0, 3/2), in the larger cell", "highest_frequency_cm-1": 705, "dispersion_in_the_larger_cell_cm-1": {"(ζ, 0, 0)": {"ζ = 0": [0, 0, 0, 99, 100, 119, 126, 135, 141, 146, 173, 175, 183, 188, 193, 203, 214, 215, 235, 245, 253, 255, 256, 289, 295, 295, 297, 302, 316, 331, 343, 347, 366, 369, 430, 445, 445, 449, 503, 544, 568, 578, 579, 580, 597, 604, 616, 685], "ζ = 3/8*": [32, 39, 76, 93, 121, 124, 130, 131, 134, 145, 171, 174, 184, 185, 200, 207, 220, 227, 228, 238, 246, 260, 278, 284, 286, 291, 302, 307, 329, 338, 344, 346, 358, 364, 382, 392, 462, 467, 521, 523, 565, 569, 574, 577, 584, 588, 656, 671], "ζ = 11/16*": [-63, -50, 74, 85, 107, 110, 125, 129, 148, 150, 172, 175, 176, 181, 210, 215, 221, 222, 236, 240, 245, 247, 278, 280, 284, 293, 313, 315, 317, 320, 320, 326, 340, 343, 434, 438, 501, 505, 516, 523, 524, 531, 561, 562, 568, 571, 650, 663], "ζ = 3/4": [-59, -57, 76, 76, 108, 108, 127, 128, 150, 151, 174, 175, 176, 176, 211, 213, 221, 222, 238, 240, 245, 247, 280, 280, 286, 286, 315, 316, 317, 318, 321, 323, 340, 342, 438, 438, 508, 509, 515, 516, 524, 526, 561, 561, 569, 569, 654, 656]}, "(ζ, ζ, 0)": {"ζ = 0": [0, 0, 0, 99, 100, 119, 126, 135, 141, 146, 173, 175, 184, 188, 193, 203, 214, 215, 237, 245, 253, 254, 256, 289, 295, 295, 297, 302, 316, 331, 343, 346, 369, 369, 430, 445, 445, 449, 503, 544, 568, 578, 579, 584, 591, 604, 616, 681], "ζ = 1/3*": [69, 90, 103, 109, 110, 121, 123, 124, 140, 147, 158, 159, 186, 191, 193, 201, 222, 226, 232, 234, 250, 257, 273, 283, 286, 287, 306, 312, 321, 329, 343, 347, 360, 365, 402, 405, 473, 489, 511, 523, 567, 573, 578, 580, 599, 610, 622, 639], "ζ = 1/2": [70, 71, 82, 85, 116, 124, 128, 128, 140, 141, 170, 177, 177, 186, 198, 202, 207, 210, 240, 240, 254, 258, 259, 272, 294, 296, 299, 300, 328, 329, 338, 342, 365, 370, 438, 440, 481, 490, 520, 524, 560, 561, 573, 574, 603, 607, 627, 633]}, "(0, 0, ζ)": {"ζ = 0": [0, 0, 0, 99, 100, 119, 126, 135, 141, 146, 173, 175, 183, 188, 203, 206, 211, 215, 241, 243, 245, 253, 256, 295, 295, 297, 301, 302, 316, 331, 343, 349, 362, 369, 430, 445, 445, 449, 503, 544, 568, 570, 578, 579, 592, 604, 616, 702], "ζ = 3/4*": [-29, 66, 69, 94, 96, 121, 122, 132, 140, 144, 168, 178, 181, 192, 204, 207, 225, 227, 230, 238, 241, 247, 275, 287, 291, 298, 300, 307, 327, 336, 339, 343, 344, 348, 409, 426, 464, 466, 515, 529, 559, 568, 571, 573, 580, 587, 636, 687], "ζ = 3/2": [-68, -59, 94, 114, 117, 122, 126, 127, 134, 156, 168, 171, 181, 190, 208, 212, 220, 223, 232, 235, 250, 270, 272, 273, 284, 308, 310, 311, 314, 324, 325, 333, 362, 363, 380, 391, 506, 509, 511, 521, 524, 527, 564, 567, 577, 579, 660, 676]}}, "density_of_states": {"bin_width_cm-1": 40, "percent_of_modes": [1, 3, 8, 9, 9, 11, 8, 10, 10, 3, 3, 2, 4, 4, 10, 3, 2, 0], "percent_imaginary": 0.7}, "mean_frequency_cm-1": null, "zero_point_energy_meV_per_atom": null, "vibrational_entropy_J_per_K_mol_atoms": null, "isochoric_heat_capacity_J_per_K_mol_atoms": null}, "structure": {"cell": {"a": 4.905, "c": 13.254}, "sites": [["Cu", "3a", 0, 0, 0], ["Mn", "3b", 0, 0, 0.5], ["F", "18f", 0.0174, 0.3787, 0.2462]], "relaxed_in": "r²SCAN+U (U = 1.7 eV on Mn)", "starting_structure": "a calculated one from the Alexandria database"}, "ground_state": {"method": "r²SCAN+U", "program": "our DFT code", "energy_above_hull_meV_per_atom": 0, "magnetic_order": "antiferromagnetic", "kind_of_order_is_decided_in_this_method": false}, "notes_on_the_results": {"notes": ["For the interpolation, each force constant, apart from the dipoles' part, which is summed by Ewald's method, is shared among its pair's periodic images, with weights that fall as the seventh power of their distance, and the shares are then adjusted to meet Born and Huang's conditions of rotational invariance and zero stress. That leaves the modes at the superlattice's own wavevectors as they were calculated.", "There are imaginary modes at 4 of the 8 wavevectors that were calculated. The lowest calculated mode is 68i cm⁻¹ at q = (0, 0, 3/2). It has 72% of its kinetic energy on F and 28% on Mn, and moves the atoms mostly perpendicular to c. F moves furthest. So the crystal would distort at 0 K, unless zero-point motion prevents it. Heat can make such a structure stable, which harmonic phonons can't show.", "At Γ the optical modes are at 99, 100, 119, 126, 135, 141, 146, 173, 175, 183, 188, 192, 203, 206, 215, 235, 241, 245, 253, 256, 289, 295, 295, 297, 302, 316, 331, 343, 346, 361, 369, 429, 445, 445, 449, 503, 544, 557, 568, 578, 579, 591, 600, 604 and 616 cm⁻¹. That is without the field of a longitudinal wave, with which the highest is 705 cm⁻¹.", "On the zone's boundary, where a wave doubles the cell, the lowest mode at each point is 68i cm⁻¹ at q = (0, 0, 3/2), 64i cm⁻¹ at q = (1/2, 0, 1/2), 59i cm⁻¹ at q = (1/4, 0, 1), 53i cm⁻¹ at q = (1/4, 1/4, 0), 57 cm⁻¹ at q = (0, 1/4, 1/2), 70 cm⁻¹ at q = (0, 1/2, 1) and 92 cm⁻¹ at q = (1/4, 1/4, 3/2).", "The sums over the modes don't count as values, since they need every mode to be real. With every imaginary mode, which is 0.7% of all, taken as a real one of the same size, the sums over the zone give a mean frequency of 311 cm⁻¹, a zero-point energy of 57.9 meV per atom, and at 298 K an entropy of 22.0 and a heat capacity of 20.2 J/(K·mol of atoms).", "The forces are those of its calculated antiferromagnetic order at 0 K.", "The dispersion's lines are in the reciprocal axes of the conventional cell, and run from Γ up to the wave that doubles the cell in which modes are counted, so each point also has the modes that are folded onto it. A point with * is interpolated, which is least sure for the lowest branches, and can make a real mode imaginary, or an imaginary one real. At ζ = 0 the longitudinal modes have their shift for that direction. On a superlattice under 10 Å across, a low mode with * can be off by half or more, as one was in our test of HfVGe. The moments make some equivalent directions unlike. Each line is only one of those, and its indices don't say which.", "The remaining notes are on the crystal's structure and ground state.", "The magnetic order is undecided, since the lowest states are too close to rank with confidence.", "In its magnetic order, a distortion strains the crystal by up to 2.5% and shifts atoms by up to 0.06 Å, which is averaged out in the structure that is given.", "The crystal has moments on Cu, which has no U, and in our tests on such compounds the gap in r²SCAN+U was typically a third of HSE06's."]}, "run_times": {"this_property": ["Our DFT code, r²SCAN+U single point, 222 runs (spin-polarised): from 37 s (32 atoms, 144 k-points) to 4.4 min (64 atoms, 72 k-points) on 16 vCPUs, summing to 5.9 h.", "Our DFT code, PBEsol+U single point, 3 runs (32 atoms, spin-polarised): from 9 s (32 k-points) to 49 s (112 k-points) on 16 vCPUs (AMD EPYC), summing to 69 s.", "Our DFT code, PBEsol+U search for the lowest filling of the orbitals (32 atoms, 9 k-points, spin-polarised, light settings): 86 s on 4 vCPUs (AMD EPYC).", "Our DFT code, PBEsol+U relaxation (32 atoms, 32 k-points, spin-polarised, 12 steps): 40 s on 16 vCPUs (AMD EPYC).", "Our DFT code, PBEsol+U single point with band energies, 2 runs (32 atoms, 112 k-points, spin-polarised): 42 s (bands at 14 k-points) and 66 s (bands at 78 k-points) on 16 vCPUs.", "Our DFT code, PBEsol+U DFPT permittivity and Born charges with their ground state (32 atoms, 50 k-points, further k-points of its own for the field's response, spin-polarised): 3.8 min on 16 vCPUs (AMD EPYC).", "phonopy, phonon spectrum and thermal properties from given force constants (16 atoms): 9 s on 4 vCPUs (AMD EPYC).", "phonopy, phonon spectrum and thermal properties from given force constants (16 atoms): 73 s on 1 vCPU (Intel Xeon).", "phonopy, phonon density of states from given force constants (16 atoms): 26 s on 1 vCPU (Intel Xeon).", "phonopy, phonon dispersion from given force constants (16 atoms): 1 s on 1 vCPU (Intel Xeon).", "Together these used 96 vCPU-hours."]}}